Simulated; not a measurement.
{"property": "binding energies and charge levels of a defect pair", "host": "rutile SnO₂", "formula": "SnO2", "space_group": "P4_2/mnm", "defect": "F on a site of O next to Zn on a site of Sn", "symbol": "F_O–Zn_Sn", "method": "The defects' values and the gaps are calculated by DFT, and not measured. The main ones are the hybrid HSE06's, with PBE0's and r²SCAN's beside them where those were obtained. The program is the DFT code, a plane-wave PAW code, at 420 eV, with one mean-value k-point in each supercell. In every functional the cell is held at r²SCAN's lattice, and the host's sites and the distances between them are r²SCAN's. At each charge r²SCAN relaxed many starts in the small cell (sites, bonds made or broken, spins and random moves), and the best of those in the main cell. HSE06 then relaxed the best few at the charges that might be stable, with further starts where a carrier might settle on one atom. PBE0, whose gap is wider, relaxed HSE06's lowest states again. Charged cells have Kumagai and Oba's correction (Phys. Rev. B 89, 195205), by our own code, with the static permittivity. Band edges are the perfect crystal's in the same functional, a hybrid's from a coarse mesh plus r²SCAN's change to a fine one, and they aren't shifted to the measured gap. As a check of the size, r²SCAN's lowest structures were relaxed again in the large cell. There is no spin–orbit coupling, dispersion term or vibrational energy. Each run's spin is collinear and fixed. Open shells with no net spin were tried only on dangling bonds in a covalent crystal, or where some moments had turned over by themselves. Holes on separate anions were mostly tried only with parallel spins, so their net spin is undecided.", "known_error": "Against 60 measured levels of pairs, most of them in Si and none a deep one in an oxide, this method's HSE06 missed by 0.09 eV on average and by at most 0.42, so close levels or spins may be in the wrong order, and 14 of the 60 came out metastable or at or beyond a band's edge. Against 18 measured binding energies HSE06 missed by 0.21 eV on average and by at most 0.74, nearly always binding too strongly. Other functionals' values weren't checked against measurements. Levels in wide-gap oxides and nitrides are probably less sure, since they move with the share of exact exchange. The large cell moved about 95% of r²SCAN's levels and bindings by 0.09 eV or less, though it tends to move a layered host's further. Searching 61 defects again, with three times the random moves, found a lower state in HSE06 for 5 of them, by 0.2 to 0.5 eV, and at 7 of 183 stable charges.", "definitions": "The two parts are nearest neighbours of their kinds of site, and an interstitial lies beside its partner or on an atom beside it. A binding energy is the separate parts' energy less the pair's, so it's positive where they attract. At a fixed charge the parts share it in the cheapest way that their counted states allow, which may leave a hole (h⁺) or an electron (e⁻) to the crystal. At a given Fermi level each has its own stable charge, and electrons come and go at that level. A neutral defect is the lowest of its neutral state and its charged ones with their carriers given to the crystal, at the band's edge or self-trapped. Each charge has the lowest sites, shape and spin that were found for it, so a level may join states on unlike sites. Levels are thermodynamic. Stable charges, structures and unlabelled values are HSE06's. A level at or just beyond an edge is of a localised state, and may lie inside the real gap, above all where HSE06's is too narrow. Another functional's values are for the same charges, from its own valence band, and may lie outside its own gap. They're left out where no such state was obtained in it, or its lowest isn't counted. A state isn't counted if a carrier has over 30% of its weight spread on the far half of the atoms, so shallow, hydrogen-like levels are missing, and such a donor or acceptor shows as charged across the gap. Nor is one in which the host breaks down at an extreme charge, by joining its anions with more holes than the parts bring or by further atoms leaving their sites, though most that have a milder charge's shape do count, as do most pairs with v_O at +2. Such states weren't searched in full. A state's energy is its cell's less the perfect cell's, with its electrons exchanged at the valence band's top and no reservoir for its atoms. Its nearest atoms are in Å from its middle. An atom's moment is the spin in its share of the cell, which can be a neighbour's dangling bond's. A small v is a vacancy.", "notes_with_values_in_HSE06_unless_they_name_another_method": ["Some of these results are doubtful; see the notes after them."], "band_gap_eV": {"HSE06": 2.84, "PBE0": 3.55, "r2SCAN": 1.77}, "binding_energies": {"at_fixed_charge": [{"reaction": "F_O(+1) + Zn_Sn(0) → F_O–Zn_Sn(+1)", "binding_eV": {"HSE06": 0.72, "PBE0": 0.72}}, {"reaction": "F_O(+1) + Zn_Sn(-1) → F_O–Zn_Sn(0)", "binding_eV": {"HSE06": 1.2, "PBE0": 1.2, "r2SCAN": 1.05, "r2SCAN_in_the_large_cell": 1.03}}, {"reaction": "F_O(+1) + Zn_Sn(-2) → F_O–Zn_Sn(-1)", "binding_eV": {"HSE06": 1.46, "PBE0": 1.46, "r2SCAN": 1.46, "r2SCAN_in_the_large_cell": 1.46}}], "by_fermi_level_in_HSE06": [{"fermi_level": "the valence band's top", "reaction": "F_O(+1) + Zn_Sn(+2) + 2 e⁻ → F_O–Zn_Sn(+1)", "doubt": "Undecided, since in HSE06 it would move by -0.6 eV with the rearranged states that aren't counted.", "binding_eV": {"HSE06": 0.21}}, {"fermi_level": "mid-gap", "reaction": "F_O(+1) + Zn_Sn(-2) → F_O–Zn_Sn(-1)", "binding_eV": {"HSE06": 1.46}}, {"fermi_level": "the conduction band's bottom", "reaction": "F_O(+1) + Zn_Sn(-2) → F_O–Zn_Sn(-1)", "binding_eV": {"HSE06": 1.46}}], "between_neutral_defects_in_HSE06": {"binding_eV": {"HSE06": 3.06}, "with_their_carriers_in_the_crystal": ["F_O(+1)"]}, "further_apart_in_r2SCAN": {"charge": -1, "about": "Some pairings beyond nearest neighbours, on the nearest pair's kinds of site, each relaxed once at its spin, with no search. A negative energy means that it's bound more strongly.", "pairings": [{"sites_apart_Å": 3.61, "energy_above_the_nearest_pair_eV": {"r2SCAN": 0.77}}, {"sites_apart_Å": 3.81, "energy_above_the_nearest_pair_eV": {"r2SCAN": 0.8}}, {"sites_apart_Å": 4.26, "energy_above_the_nearest_pair_eV": {"r2SCAN": 0.85}}, {"sites_apart_Å": 4.26, "energy_above_the_nearest_pair_eV": {"r2SCAN": 0.86}}, {"sites_apart_Å": 4.67, "energy_above_the_nearest_pair_eV": {"r2SCAN": 0.68}}, {"sites_apart_Å": 4.83, "energy_above_the_nearest_pair_eV": {"r2SCAN": 0.79}}, {"sites_apart_Å": 4.83, "energy_above_the_nearest_pair_eV": {"r2SCAN": 0.81}}]}}, "stable_charges_in_HSE06": [1, 0, -1], "charge_transition_levels": [{"transition": "(+1/0)", "above_valence_band_eV": {"HSE06": 0.5, "PBE0": 0.89}, "below_conduction_band_in_HSE06_eV": 2.34}, {"transition": "(0/-1)", "above_valence_band_eV": {"HSE06": 0.97, "PBE0": 1.36, "r2SCAN": 0.26, "r2SCAN_in_the_large_cell": 0.25}, "below_conduction_band_in_HSE06_eV": 1.87}], "parts_alone": {"F_O": {"stable_charges_in_HSE06": [1], "charge_transition_levels": []}, "Zn_Sn": {"stable_charges_in_HSE06": [2, 1, 0, -1, -2], "charge_transition_levels": [{"transition": "(+2/+1)", "above_valence_band_eV": {"HSE06": 0.02, "PBE0": 0.4}, "below_conduction_band_in_HSE06_eV": 2.83}, {"transition": "(+1/0)", "above_valence_band_eV": {"HSE06": 0.49, "PBE0": 0.88, "r2SCAN": -0.19, "r2SCAN_in_the_large_cell": -0.17}, "below_conduction_band_in_HSE06_eV": 2.35}, {"transition": "(0/-1)", "above_valence_band_eV": {"HSE06": 0.98, "PBE0": 1.38, "r2SCAN": 0.19, "r2SCAN_in_the_large_cell": 0.17}, "below_conduction_band_in_HSE06_eV": 1.86}, {"transition": "(-1/-2)", "above_valence_band_eV": {"HSE06": 1.23, "PBE0": 1.62, "r2SCAN": 0.67, "r2SCAN_in_the_large_cell": 0.68}, "below_conduction_band_in_HSE06_eV": 1.61}]}}, "states": [{"method": "HSE06", "charge": 2, "stable_for_fermi_levels_eV": null, "net_spin_μB": 3, "structure": "One F lies on a 3-fold site of O, with 2 Sn at 2.12 to 2.13 Å, 1 Zn at 2.42 Å and 1 O at 2.67 Å. One Zn lies 0.38 Å from a 6-fold site of Sn, with 5 O at 1.92 to 2.31 Å and 1 F at 2.42 Å. Those two atoms are 2.42 Å apart. Its largest moments, in μB, are 0.94 on O, 0.91 on O and 0.91 on O.", "energy_eV": {"HSE06": 2470.451}, "of_which_Kumagai_Oba_correction_eV": 0.338}, {"method": "HSE06", "charge": 1, "stable_for_fermi_levels_eV": [0.0, 0.5], "net_spin_μB": 2, "structure": "One Zn lies 0.47 Å from a 6-fold site of Sn, with 5 O at 1.93 to 2.35 Å and 1 F at 2.47 Å. One F lies on a 3-fold site of O, with 2 Sn at 2.12 Å, 1 Zn at 2.47 Å and 1 O at 2.69 Å. Those two atoms are 2.47 Å apart. Its largest moments, in μB, are 0.93 on O and 0.93 on O.", "energy_eV": {"HSE06": 2470.449}, "of_which_Kumagai_Oba_correction_eV": 0.017, "nearest_atoms": ["Zn -0.53 0.71 0.86", "F 0.53 -0.71 -0.86", "O 1.11 1.72 0.84", "O -1.42 1.19 2.52", "O -1.39 1.16 -0.82", "Sn -0.50 0.32 -2.39", "Sn 2.03 -2.20 -0.76", "O -1.79 -1.20 0.84", "O 0.52 -0.67 2.45", "O 1.04 -3.04 -2.34", "O 2.88 -1.21 -2.35", "O 1.03 1.70 -2.35", "O -1.87 -1.23 -2.36"], "next_state_found": {"method": "HSE06", "higher_by_eV": {"HSE06": 0.42}, "net_spin_μB": 2, "structure": "One F lies on a 3-fold site of O, with 2 Sn at 2.12 to 2.13 Å, 1 Zn at 2.22 Å and 1 O at 2.63 Å. One Zn lies on a 6-fold site of Sn, with 5 O at 2.01 to 2.14 Å and 1 F at 2.22 Å. Those two atoms are 2.22 Å apart. Its largest moments, in μB, are 0.90 on O, 0.20 on O, 0.19 on O, 0.19 on O, 0.17 on O and 0.12 on Zn."}}, {"method": "HSE06", "charge": 0, "stable_for_fermi_levels_eV": [0.5, 0.97], "net_spin_μB": 1, "structure": "One Zn lies 0.33 Å from a 6-fold site of Sn, with 5 O at 1.97 to 2.30 Å and 1 F at 2.43 Å. One F lies on a 3-fold site of O, with 2 Sn at 2.11 to 2.12 Å, 1 Zn at 2.43 Å and 1 O at 2.70 Å. Those two atoms are 2.43 Å apart. Its largest moments, in μB, are 0.92 on O.", "energy_eV": {"HSE06": 2470.949}, "of_which_Kumagai_Oba_correction_eV": 0, "nearest_atoms": ["Zn -0.60 0.60 0.87", "F 0.60 -0.60 -0.87", "O -1.34 1.34 2.54", "O -1.31 1.31 -0.83", "O 1.09 1.80 0.85", "O -1.78 -1.11 0.85", "Sn 2.09 -2.09 -0.76", "Sn -0.45 0.44 -2.39", "O 0.57 -0.57 2.47", "O 2.93 -1.10 -2.34", "O 1.10 -2.94 -2.34", "O -1.79 -1.10 -2.35", "O 1.09 1.80 -2.36"], "next_state_found": {"method": "HSE06", "higher_by_eV": {"HSE06": 0.15}, "net_spin_μB": 1, "structure": "One Zn lies 0.30 Å from a 6-fold site of Sn, with 5 O at 1.95 to 2.24 Å and 1 F at 2.40 Å. One F lies on a 3-fold site of O, with 2 Sn at 2.11 to 2.12 Å, 1 Zn at 2.40 Å and 1 O at 2.65 Å. Those two atoms are 2.40 Å apart. Its largest moments, in μB, are 0.92 on O."}}, {"method": "HSE06", "charge": -1, "stable_for_fermi_levels_eV": [0.97, 2.84], "net_spin_μB": 0, "structure": "One Zn lies on a 6-fold site of Sn, with 5 O at 2.00 to 2.13 Å and 1 F at 2.38 Å. One F lies on a 3-fold site of O, with 2 Sn at 2.10 to 2.12 Å, 1 Zn at 2.38 Å and 1 O at 2.67 Å. Those two atoms are 2.38 Å apart.", "energy_eV": {"HSE06": 2471.917}, "of_which_Kumagai_Oba_correction_eV": 0.281, "nearest_atoms": ["Zn -0.55 0.55 0.91", "F 0.55 -0.55 -0.91", "O -1.39 1.39 2.51", "O -1.34 1.34 -0.82", "O -1.88 -1.05 0.80", "O 1.05 1.89 0.80", "Sn 2.03 -2.03 -0.79", "Sn -0.51 0.51 -2.42", "O 0.50 -0.50 2.44", "O 1.04 -2.88 -2.37", "O 2.88 -1.04 -2.37", "O -1.86 -1.03 -2.39", "O 1.03 1.86 -2.39"], "next_state_found": {"method": "HSE06", "higher_by_eV": {"HSE06": 0.14}, "net_spin_μB": 0, "structure": "One F lies on a 3-fold site of O, with 2 Sn at 2.12 Å, 1 Zn at 2.32 Å and 1 O at 2.53 Å. One Zn lies on a 6-fold site of Sn, with 5 O at 1.97 to 2.10 Å and 1 F at 2.32 Å. Those two atoms are 2.32 Å apart."}}], "search": {"charges_tried": [-3, -2, -1, 0, 1, 2], "r2SCAN_relaxations_in_the_small_cell": 243, "r2SCAN_relaxations_in_the_main_cell": 24, "HSE06_relaxations": 28}, "host_crystal": {"lattice": "relaxed in r²SCAN", "primitive_cell_Å": ["0.0000 0.0000 3.2003", "4.7600 0.0000 0.0000", "0.0000 4.7600 0.0000"], "atoms_Å": ["Sn 0.0000 0.0000 0.0000", "Sn 2.3800 2.3800 1.6002", "O 1.4560 1.4560 0.0000", "O 3.3040 3.3040 0.0000", "O 0.9240 3.8361 1.6002", "O 3.8361 0.9240 1.6002"], "static_permittivity_in_r2SCAN_xx_yy_zz": [11.9, 11.9, 9.6], "supercells": {"small": {"atoms": 72, "nearest_image_Å": 9.6}, "main": {"atoms": 120, "nearest_image_Å": 12.4, "matrix": [[-2, 2, -1], [2, -1, -2], [-2, -2, 1]], "k_point": [0.188, -0.23, 0.25]}, "large": {"atoms": 288, "nearest_image_Å": 16.5}}}, "notes_on_the_results": {"notes_with_values_in_HSE06_unless_they_name_another_method": ["F_O–Zn_Sn(+2) has a state in which atoms of the host have joined or left their sites to take the further holes, which isn't counted. It would lie under the less positive charges for a Fermi level below 0.79 eV.", "Zn_Sn(+2) has a state in which atoms of the host have joined or left their sites to take the further holes, which isn't counted. It would lie under the less positive charges for a Fermi level below 1.04 eV. The state that is given lies 1.64 eV above it."]}, "run_times": ["search of many r²SCAN relaxations, four at a time, in the small cell, 10 runs (72 atoms): 299 to 1,465 s each on 16 vCPUs (AMD EPYC).", "r²SCAN relaxation, in the main cell, 32 runs: 37 to 277 s each on 8 vCPUs (AMD EPYC).", "HSE06 band edges, in the primitive cell (6 atoms): 9 s on 32 vCPUs (AMD EPYC).", "r²SCAN band edges, in the primitive cell, 2 runs (6 atoms): 8 s each on 32 vCPUs (AMD EPYC).", "HSE06 relaxation, in the main cell, 29 runs: 6 to 25 s each on one H100.", "r²SCAN relaxation, in the large cell, 4 runs: 4 to 10 s each on one H100.", "PBE0 relaxation, in the main cell, 5 runs: 5 to 9 s each on one H100.", "PBE0 band edges, in the primitive cell (6 atoms): 8 s on 32 vCPUs (AMD EPYC)."]}